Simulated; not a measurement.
{"formula": "Cs3InAs2", "space_group": "Ibam", "property": "orbital make-up of the electronic states", "method": {"name": "r²SCAN+rVV10, with Löwdin's projections of the states", "program": "our DFT code", "known_error": "In our tests on 61 crystals, our DFT code and VASP agreed within 0.05 eV on a centre and 1 point on a share nine times in ten, but another choice of orbitals often changes a share by 10 to 60% of itself, and typically moves a centre by 0.1 eV, or by 0.3 for an early metal's d and 0.7 for a metal's p."}, "notes": ["Our DFT code projects the states on free atoms' orbitals, made orthogonal by Löwdin's method, and our own script averages over energy, so counts and shares are approximate.", "A shell's centre is the mean energy of the middle 80% of its filled states, over all its element's atoms, and its marks are the means around their 10% and 90% points. Its count includes its share of the bonds, so a formally empty shell has one too.", "Energies are from the valence-band top, and states are counted down to −17 eV. A shell may have gaps between its marks, so its centre is a mean and needn't be a level. Weight in a distant band can pull a mark far out, and the centre too.", "The shares of the highest filled and the lowest empty state are means over any states that are degenerate with them. Those within 0.3 eV can differ, since a flatter band nearby can outweigh that state.", "The empty d shell of Cs isn't projected on, so the other atoms' shares take in part of that weight.", "These states are calculated without spin–orbit coupling, which would split Cs 5p and In 5p."], "caution": "Some of these results are doubtful; see the notes after them.", "structure": {"cell": {"a": 8.377, "b": 15.709, "c": 7.182}, "sites": [["Cs", "4a", 0, 0, 0.25], ["Cs", "8j", 0.2216, 0.3238, 0], ["In", "4b", 0.5, 0, 0.25], ["As", "8j", 0.1746, 0.5929, 0]], "relaxed_in": "r²SCAN+rVV10", "starting_structure": "a calculated one, made by putting other elements into a structure from the Materials Project or the Crystallography Open Database and relaxing it with the learned potential PET-OMat"}, "values": {"filled_shells": {"Cs 5p": {"electrons_per_atom": 5.9, "centre_eV": -9.62, "lower_mark_eV": -10.4, "upper_mark_eV": -8.9}, "In 5s": {"electrons_per_atom": 1.1, "centre_eV": -5.12, "lower_mark_eV": -10.4, "upper_mark_eV": -4.0}, "In 5p": {"electrons_per_atom": 1.8, "centre_eV": null, "lower_mark_eV": null, "upper_mark_eV": -1.0}, "As 4s": {"electrons_per_atom": 1.7, "centre_eV": -9.38, "lower_mark_eV": -10.8, "upper_mark_eV": -6.5}, "As 4p": {"electrons_per_atom": 4.3, "centre_eV": -1.07, "lower_mark_eV": -3.6, "upper_mark_eV": -0.2}}, "shares_within_0.3_eV_of_the_valence_band_top_percent": {"As 4p": 89, "In 5p": 1, "the rest": 10}, "shares_within_0.3_eV_of_the_conduction_band_bottom_percent": {"As 4s": 17, "As 4p": 12, "In 5s": 2, "the rest": 70}, "shares_of_the_highest_filled_state_percent": {"As 4p": 93, "the rest": 7}, "shares_of_the_lowest_empty_state_percent": {"As 4s": 20, "As 4p": 4, "In 5s": 1, "the rest": 75}}, "ground_state": {"method": "r²SCAN+rVV10", "program": "our DFT code", "energy_above_hull_meV_per_atom": 3, "magnetic_order": "none"}, "notes_on_the_results": {"notes": ["Part of In 5p lies far down, among the s bands, which pull its lower mark down to −10.2 eV, and can pull its centre too, which comes out at −3.90 eV, so neither is given as a value.", "The highest energy at which Cs 5p holds most of the states is −8.67 eV, with no empty range between that and the next filled states.", "The rest of the states lies in shells that aren't named, such as most elements' outer s, or in no orbital, as between the atoms. At the conduction-band bottom it is so large that the named shells are a poor description. Most metals' empty p shells aren't projected on, so their neighbours' counts and shares take in part of that weight.", "The remaining notes are on the crystal's structure and ground state.", "At its size, the gap in r²SCAN+rVV10 is typically 20 to 40% too narrow, by our tests, and can be under half the real one."]}, "run_times": {"this_property": ["Our DFT code, r²SCAN+rVV10 single point with density of states (12 atoms, 5×5×5 k-mesh, 9×9×9 k-mesh for the density of states): 69 s on 16 vCPUs (Intel Xeon)."]}}